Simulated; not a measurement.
{"formula": "Tl3Mn2ZrSe6", "space_group": "C2/m", "property": "orbital make-up of the electronic states", "method": {"name": "r²SCAN+rVV10, with Löwdin's projections of the states", "program": "our DFT code", "known_error": "In our tests on 61 crystals, our DFT code and VASP agreed within 0.05 eV on a centre and 1 point on a share nine times in ten, but another choice of orbitals often changes a share by 10 to 60% of itself, and typically moves a centre by 0.1 eV, or by 0.3 for an early metal's d and 0.7 for a metal's p."}, "notes": ["Our DFT code projects the states on free atoms' orbitals, made orthogonal by Löwdin's method, and our own script averages over energy, so counts and shares are approximate.", "A shell's centre is the mean energy of the middle 80% of its filled states, over all its element's atoms, and its marks are the means around their 10% and 90% points. Its count includes its share of the bonds, so a formally empty shell has one too.", "Energies are from the Fermi level, and states are counted down to −12 eV, or −17 for Tl 6s, Tl 6p, Zr 4d and Se 4p. A shell may have gaps between its marks, so its centre is a mean and needn't be a level. Weight in a distant band can pull a mark far out, and the centre too.", "Densities of states are of both spins, and are converged to about 5%, except beside narrow peaks and in dips. Those at the Fermi level are averaged over about 0.1 eV, so beside a steep edge they take in its tail.", "The rest of the states lies in shells that aren't named, such as most elements' outer s, or in no orbital, as between the atoms. Most metals' empty p shells aren't projected on, so their neighbours' counts and shares take in part of that weight.", "These states are calculated without spin–orbit coupling, which would split Se 4p and Tl 6p.", "The remaining notes are on the crystal's structure and ground state.", "Without a U, r²SCAN+rVV10 can turn an insulating sulfide or selenide with moments into a metal, as r²SCAN did GaV₄S₈ in our tests, though most such metals had no gap in HSE06 either.", "r²SCAN+rVV10 can give a metal moments that are too large, or that the real one lacks, and can choose the wrong order."], "values": {"filled_shells": {"Tl 6s": {"electrons_per_atom": 1.8, "centre_eV": -4.92, "lower_mark_eV": -6.7, "upper_mark_eV": -1.4}, "Tl 6p": {"electrons_per_atom": 1.0, "centre_eV": null, "lower_mark_eV": null, "upper_mark_eV": -1.2}, "Mn 3d": {"electrons_per_atom": 5.3, "centre_eV": -3.21, "lower_mark_eV": -4.2, "upper_mark_eV": -1.4}, "Zr 4d": {"electrons_per_atom": 2.6, "centre_eV": null, "lower_mark_eV": null, "upper_mark_eV": -1.2}, "Se 4p": {"electrons_per_atom": 4.7, "centre_eV": -2.81, "lower_mark_eV": -5.1, "upper_mark_eV": -0.9}}, "states_at_the_fermi_level_per_eV_per_atom": 0.31, "mean_states_per_eV_per_atom_in_ranges_from_the_fermi_level": {"−1.5 to 0 eV": 0.43, "−0.3 to 0 eV": 0.38, "0 to 0.3 eV": 0.24, "0 to 1.5 eV": 0.18}, "shares_at_the_fermi_level_percent": {"Se 4p": 63, "Mn 3d": 17, "Tl 6s": 8, "Zr 4d": 5, "Tl 6p": 4, "the rest": 3}, "states_at_the_fermi_level_per_eV_per_atom_of_its_element": {"Tl 6s": 0.095, "Tl 6p": 0.055, "Mn 3d": 0.33, "Zr 4d": 0.19, "Se 4p": 0.39}}, "structure": {"cell": {"a": 6.749, "b": 11.699, "c": 7.839, "beta": 106.58}, "sites": [["Tl", "2a", 0, 0, 0], ["Tl", "4g", 0, 0.3364, 0], ["Mn", "4h", 0, 0.1672, 0.5], ["Zr", "2d", 0, 0.5, 0.5], ["Se", "4i", 0.2286, 0, 0.6948], ["Se", "8j", 0.2332, 0.3319, 0.6962]], "relaxed_in": "r²SCAN+rVV10", "starting_structure": "a calculated one from the Alexandria database"}, "ground_state": {"method": "r²SCAN+rVV10", "program": "our DFT code", "energy_above_hull_meV_per_atom": 20, "magnetic_order": "ferromagnetic"}, "notes_on_the_results": {"notes": ["Part of Tl 6p lies far down, among the s bands, which pull its lower mark down to −13.1 eV, and can pull its centre too, which comes out at −5.40 eV, so neither is given as a value.", "Part of Zr 4d lies far down, among the s bands, which pull its lower mark down to −9.7 eV, and can pull its centre too, which comes out at −3.32 eV, so neither is given as a value.", "Within 1.5 eV of the Fermi level the density of states, per eV and atom and averaged over about 0.1 eV, is highest (0.83) at the upper end of that range. Unaveraged, it is under 0.002, as in a gap or a very light band, from about +0.58 to +1.13 eV.", "The remaining notes are on the crystal's structure and ground state.", "The ground state's Fermi level lies about 0.6 eV below a gap of about 0.5 eV, with 1 hole between them for every 12 atoms."]}, "run_times": {"this_property": ["Our DFT code, r²SCAN+rVV10 single point with density of states (12 atoms, 245 k-points, 1,296-point k-mesh for the density of states, spin-polarised): 3.9 min on 16 vCPUs (Intel Xeon)."]}}